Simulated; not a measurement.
{"formula": "YAl3N4", "space_group": "Cm", "property": "surface energy and band edges", "of": {"face": "(1 0 0)", "terminations": ["YAl, with N at 0.56 Å beneath it as cut", "N, with N at 0.17 Å and Al at 0.55 Å beneath it as cut"]}, "method": {"name": "r²SCAN on a slab", "program": "dft"}, "notes": ["The cut breaks 5.3 Al–N (2.03 Å) and 5.3 Y–N (2.21 Å) bonds per nm², for the two new faces together.", "The slab's two sides differ, so its energy and stress are their means, and any pair of numbers is in the order of the terminations.", "The slab is bare and stoichiometric. A learned potential (PET-OMat) chose its cut.", "The remaining notes are on the crystal's structure and ground state.", "The gap in r²SCAN is typically 20 to 30% too narrow, by our tests."], "caution": "Some of these results are doubtful; see the notes after them.", "values": {"mean_surface_energy_J_per_m2": null, "ionisation_energy_eV": null, "electron_affinity_eV": null}, "structure": {"cell": {"a": 11.845, "b": 3.27, "c": 5.734, "beta": 118.32}, "sites": [["Y", "2a", 0, 0, 0], ["Al", "2a", 0.236, 0, 0.8851], ["Al", "2a", 0.4981, 0, 0.4855], ["Al", "2a", 0.7509, 0, 0.4139], ["N", "2a", 0.0531, 0, 0.6809], ["N", "2a", 0.3038, 0, 0.2897], ["N", "2a", 0.5733, 0, 0.2668], ["N", "2a", 0.7878, 0, 0.784]], "relaxed_in": "r²SCAN", "starting_structure": "an ordered model of a disordered alloy, made by putting other elements into a structure from the Materials Project or the Crystallography Open Database and relaxing it with the learned potential PET-OMat", "slab": {"atoms": 32, "thickness_A": 20.9, "surface_cell": {"a": 3.27, "b": 5.73, "gamma": 90.0}}}, "ground_state": {"method": "r²SCAN", "program": "dft", "energy_above_hull_meV_per_atom": 276, "magnetic_order": "none"}, "notes_on_the_results": {"notes": ["As cut, the slab has an electric field inside, from a polar cut or from charge that passes between its sides, and it wasn't relaxed. Another termination of this face needn't have one. Such a field tilts a slab's levels, and makes its energy depend on its thickness. So its figures are unreliable, and none is given as a value."], "on_the_method": {"known_error": "None applies, since it gives no value."}}, "run_times": {"this_property": ["The learned potential PET-OMat, first guess at the structure, which DFT may not use (8 atoms): 8 s on 4 vCPUs (Intel Xeon).", "The learned potential PET-OMat, screening and relaxations of candidate slabs, 4 runs (at most 128 atoms): from 56 s (1 face) to 3.2 min (14 faces) on 16 vCPUs, summing to 6.3 min.", "r²SCAN relaxation in a fixed cell (56 atoms, 6 k-points, cell with vacuum, 6 steps): 60 s on 4 vCPUs (AMD EPYC 9R45).", "r²SCAN relaxation in a fixed cell, 5 runs (cell with vacuum): from 15 s (24 atoms, 15 k-points, 6 steps) to 58 s (88 atoms, 9 k-points, 6 steps) on 16 vCPUs (AMD EPYC), summing to 3.3 min.", "r²SCAN relaxation in a fixed cell (56 atoms, 9 k-points, cell with vacuum, 6 steps): 4 s on one H100 GPU.", "r²SCAN single point, 16 runs: from 8 s (56 atoms, 6 k-points, cell with vacuum) to 65 s (32 atoms, 153 k-points, cell with vacuum) on 16 vCPUs, summing to 7.2 min.", "r²SCAN single point, 4 runs (8 atoms): from 7 s (140 k-points) to 13 s (135 k-points) on 4 vCPUs, summing to 35 s.", "r²SCAN single point with band energies, 2 runs (88 atoms, cell with vacuum): 73 s (9 k-points, bands at 20 k-points) and 77 s (8 k-points, bands at 22 k-points) on 16 vCPUs (AMD EPYC).", "r²SCAN single point with band energies, 2 runs (8 atoms, bands at 1 k-point): 5 s (80 k-points) and 6 s (108 k-points) on 4 vCPUs (AMD EPYC).", "HSE06 single point with band energies (8 atoms, 108 k-points, bands at 2 k-points): 8 s on 16 vCPUs (AMD EPYC).", "HSE06 single point, 3 runs (cell with vacuum): from 6.4 min (56 atoms, 6 k-points) to 8.8 min (24 atoms, 28 k-points) on 16 vCPUs (AMD EPYC), summing to 23 min.", "Together these used 11 vCPU-hours and 4 s of an H100.", "These runs were for 4 cuts of its faces together."]}}